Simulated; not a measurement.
{"formula": "NiSbO2", "space_group": "R-3m", "property": "electric field gradients and quadrupole couplings", "method": {"name": "r²SCAN+U (U = 2.4 eV on Ni)", "program": "dft", "known_error": "In our tests on 74 crystals, none a known magnet or with a U, 83 quadrupole couplings lay typically 10% from the measured ones, but small ones can be far off, and in four salts with nearly degenerate d orbitals Fe's Mössbauer splittings were mostly 1.6 to 3 times too large."}, "notes": ["Spin–orbit coupling is left out, which can move the gradients at and beside Sb. In our tests it moved some heavy elements' by next to nothing, and Bi's in Bi₂Se₃ by over half.", "The gradients are those of the magnetic state, whose order, uneven filling of the orbitals or slight distortion can give a site a gradient or an asymmetry that the structure's symmetry forbids.", "The remaining notes are on the crystal's structure and ground state.", "r²SCAN+U can choose the wrong magnetic order, or give one to a crystal that really has none."], "caution": "Some of these results are doubtful; see the notes after them.", "values": {"sites": null}, "structure": {"cell": {"a": 3.119, "c": 18.47}, "sites": [["Ni", "3a", 0, 0, 0], ["Sb", "3b", 0, 0, 0.5], ["O", "6c", 0, 0, 0.3894]], "relaxed_in": "r²SCAN+U (U = 2.4 eV on Ni)", "starting_structure": "a calculated one from the Alexandria database"}, "ground_state": {"method": "r²SCAN+U", "program": "dft", "energy_above_hull_meV_per_atom": 285, "magnetic_order": "antiferromagnetic", "kind_of_order_is_decided_in_this_method": false}, "notes_on_the_results": {"notes": ["The gradients are for atoms at rest. Vzz is the tensor's principal value of largest size, in 10²¹ V/m², and η its asymmetry. C_Q is the size of eQVzz/h, for ¹²¹Sb, which has spin 5/2 and Q = −543 mb (Stone, IAEA, INDC(NDS)-0833, 2021). None is given as a value, since a gradient at Sb didn't settle.", "The gradient at Sb didn't settle, since its Vzz of about +1.00 changes by 0.26 on a coarser mesh of k-points.", "Vzz at other sites: Ni +0.65, O +6.32 to +6.52.", "At another element's site that isn't called unsure, a coarser mesh of k-points may change the gradient by up to a quarter, or by 0.04 × 10²¹ V/m² where it is small.", "The remaining notes are on the crystal's structure and ground state.", "The lowest calculated mixture of competing phases rests on the fitted energy of Ni, with which that metal's compounds are usually off by 0.1 eV for each of its atoms, and seldom by over 0.3. Alloys and other metal-rich compounds of Ni are left out in r²SCAN+U, and one of them might lower the mixture.", "The magnetic order is undecided, since the lowest states are too close to rank with confidence.", "The electrons with a U may settle in several states, and this is the lowest that a search found in this cell.", "The crystal comes out as a metal with its U, which suits insulators: a U favours moments, and an order of charges or orbitals that would open a gap can be missed."]}, "run_times": {"this_property": ["r²SCAN+U single point with electric field gradients, 2 runs (16 atoms, spin-polarised): 53 s (480 k-points) and 75 s (960 k-points) on 16 vCPUs (Intel Xeon)."]}}